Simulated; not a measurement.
{"formula": "Cs2RbNp2O7", "space_group": "P-1", "property": "magnetic ordering temperature, exchange couplings and magnons", "method": {"name": "r²SCAN+U (U = 1 eV on Np) fit to collinear orders' energies, with a classical Monte Carlo", "program": "The DFT code and UppASD 6.0.2", "known_error": "Our tests had too few crystals with such spins to give its error."}, "notes": ["The couplings are from the energies of collinear orders, with the relaxed crystal held. 25 runs were made, in cells of up to 48 atoms. The k-meshes have 12 to 24 points.", "The Curie–Weiss temperature is much rougher than an ordering temperature, and can have the wrong sign where couplings compete.", "With a U the couplings and magnons may still be too strong. Classical spins order too low, which can hide that in the temperature.", "An element's sites are numbered as they come in the structure.", "The remaining notes are on the crystal's structure and ground state.", "The ground state's moments on neptunium are the spins alone, without the orbital moments that spin–orbit coupling brings. The real moments on neptunium, and their order, may be quite different, or they may vanish.", "With spin–orbit coupling a gap in r²SCAN+U is usually too narrow, so it needn't be nearer the real one than the gap without.", "r²SCAN+U can choose the wrong magnetic order, or give one to a crystal that really has none.", "With a U, an order of the f orbitals can distort a crystal far more than it really does."], "caution": "Some of these results are doubtful; see the notes after them.", "values": {"neel_temperature_K": null}, "structure": {"cell": {"a": 6.166, "b": 6.17, "c": 12.233, "alpha": 89.87, "beta": 75.53, "gamma": 89.97}, "sites": [["Cs", "2i", 0.0585, 0.2505, 0.3823], ["Cs", "2i", 0.4408, 0.2497, 0.6194], ["Rb", "2i", 0.2498, 0.2498, 0.0001], ["Np", "2i", 0.1577, 0.7505, 0.1835], ["Np", "2i", 0.3403, 0.7496, 0.8202], ["O", "2i", 0.0737, 0.751, 0.3501], ["O", "2i", 0.0774, 0.4857, 0.8202], ["O", "2i", 0.0783, 0.0119, 0.8208], ["O", "2i", 0.2551, 0.7507, 0.9884], ["O", "2i", 0.3963, 0.987, 0.1798], ["O", "2i", 0.3973, 0.513, 0.1804], ["O", "2i", 0.4223, 0.748, 0.6594]], "relaxed_in": "r²SCAN+U (U = 1 eV on Np)", "starting_structure": "a calculated one from the Alexandria database"}, "ground_state": {"method": "r²SCAN+U", "program": "dft", "energy_above_hull_meV_per_atom": 34, "magnetic_order": "antiferromagnetic"}, "notes_on_the_results": {"notes": ["Because of the f moments of Np, none of the figures below is given as a value.", "They are fitted to E = −Σ J e·e over pairs of unit vectors, so a positive J favours parallel spins. There are 8 couplings, out to 8.1 Å, which take in those of longer bonds. Of the couplings, 4 are too small to tell from none, and taken as none. The fit has no separate term for 15 bonds within that reach, the shortest at 6.10 Å, so their couplings are either missing or taken in by others. The fit misses the energies by 0.18 meV per spin, where those energies span 12 meV per spin. So large a misfit could hide weak couplings that matter, so the results are rough. The spins are Np1 1.0 and Np2 2.0 μB, by the orders' net moments. Spin–orbit coupling is left out, and the functional describes the f moments of Np badly, so what follows may be far from the truth.", "The chief couplings in meV, each with the first atom's number of such neighbours and how their spins lie: Np1–Np2 −9.0 (1 at 4.30 Å, opposed), +1.6 (1 at 4.36 Å, parallel), +0.5 (2 at 4.36 Å, parallel).", "All of one atom's couplings add up to: Np1 +11.7, Np2 +11.7 meV. In such a sum each counts as positive where it favours this order. In the model, parallel spins lie 9.0 meV per spin above this order, with the structure held.", "In the model this order is stable against every small turn, so no spiral, canting or other order lies lower.", "In a classical Monte Carlo (UppASD) it orders at 6.1 K, against 45 K in mean field. In one direction its order has next to no stiffness, since its layers or chains are hardly coupled or since couplings cancel, and a lone layer or chain of such spins never quite orders. So the Monte Carlo's figure is only an estimate: the temperature at which the order spreads across the finite sample that was simulated, or across one of its layers. Whether and where the real crystal orders would depend on its anisotropy and on quantum fluctuations, which are left out. The Curie–Weiss temperature is −20 K for these classical spins.", "Magnons, by UppASD's linear spin-wave theory without anisotropy: their band is 20 meV wide, and long waves travel at 2.3 km/s in the fastest direction. The long waves' speed in the slowest direction couldn't be settled.", "With the same couplings, quantum spins that all had one S would have mean-field and Curie–Weiss temperatures (S + 1)/S times as large as these classical ones. But the model's moments differ in size, and if the real spins do too, no such factor holds.", "The remaining notes are on the crystal's structure and ground state.", "The crystal's structure is within 0.1 Å of space group Cmcm.", "The crystal's relaxation began in space group I4/mmm with 12 atoms in the primitive cell, and didn't keep that symmetry."]}, "run_times": {"this_property": ["r²SCAN+U single point, 25 runs (spin-polarised): from 49 s to 26 min (both of those: 48 atoms, 12 k-points) on 16 vCPUs, summing to 2.6 h.", "UppASD, classical Heisenberg Monte Carlo temperature scan with the model's ground state and spin waves (4 spins and 8 couplings per cell, supercells of some thousands of spins): 39 s on 16 vCPUs (AMD EPYC).", "Together these used 41 vCPU-hours."]}}